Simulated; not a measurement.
{"material": "amorphous Si₂N₂O", "defect": "interstitial Fe", "method": "These results are calculated by density functional theory, in the hybrid HSE06 unless a key names another functional. The film is modelled by 6 periodic cells, with no surface, which were chosen from 32 for a low energy, a wide gap and few dangling bonds. First the learned potential PET-MAD-S 1.6 quenched 1 from the melt at about 60 K/ps, with springs to keep hot anions from pairing; learned NEP potentials quenched 5 from the melt at about 4 K/ps and a chosen density, with springs against gas molecules, and the learned PET-MAD-S 1.6 annealed those. r²SCAN then aged each by keeping whichever of over 100 local disturbances lowered it, and r²SCAN+rVV10 relaxed it to zero stress. Plain r²SCAN then relaxed its atoms once more. Each site is a random hollow of a cell. The film only relaxes about the defect, and isn't melted or annealed with it, so an impurity that was there during growth may be bonded otherwise. The search can move the defect by a bond or more, and to another place at each charge. Our plane-wave PAW DFT code relaxed each charge at fixed volume and spin, first in r²SCAN (500 eV) from distorted starts and from the neighbouring charges' structures, and then in HSE06 (450 eV) from the best of those, at the k-point (¼, ¼, ¼), with Γ too for the band edges. Spin–orbit coupling and zero-point motion are left out. Charged cells have Kumagai and Oba's correction, and vertical levels that of Gake et al., both in our own code, with the film's dielectric constants from perturbation theory in r²SCAN, at Γ in one to three of its cells.", "known_error": "In our tests, mostly on vacancies, H and main-group guests in oxides and nitrides, a site's thermodynamic level in HSE06 moved by 0.05 eV in VASP at the same structures (root mean square), by 0.2 in a cell four times as large, and by 0.2 with 60% more starts, which moved a mean of six sites by 0.1. Most hardly moved, and a few by 1 eV or more. Those starts moved HSE06's vertical levels by 0.4 eV, and formation energies in both HSE06 and r²SCAN by 0.2, apart from two sites in Si₃N₄. Where we compared them, HSE06's gaps of such cells lay from about 1.5 eV under measured ones (SiO₂ and AlN) to about 1 over (Nb₂O₅), so whether a level near an edge is in a real film's gap isn't settled.", "check_against_measurements": "We found no measured level of an identified defect in an amorphous nitride. In HSE06, eleven vertical levels in amorphous oxides were 0.9 eV from measured absorption, photoemission and detrapping energies (root mean square), which misses our bar of 0.6, though an absorption also has the attraction that these leave out. The error in a change was 1.2 eV, against 2.1 for predicting none. HSE06's thermodynamic levels in two silicate glasses failed against redox potentials in melts: under 80% of pairs were in order, and changes were worse than predicting none. A melt compensates each charge and these cells don't, and the errors follow the defect's charge, by about 1 eV for each unit.", "definitions": "A level is the Fermi level at which two relaxed charges are equal in energy, whatever barrier lies between them. A vertical level keeps the atoms of its first charge, and has no attraction between electron and hole. Each method's edges are its own highest filled and lowest empty levels of the same cell with nothing added. They can be tail states, and they and the film's own traps can lie on the miscoordinated atoms that a fast quench leaves. U is the level at which a charge gains an electron less that at which it loses one. It is given only at sites where every carrier is on or beside the defect, and the spin on the Fe changes in both steps with no bond between anions made or broken, so its mean needn't be the difference of the mean levels. A carrier counts as spread if under about half of it lies in a sphere of 15 atoms' volume. So small a cell can't hold a shallow, hydrogen-like state. A state with no unpaired electron is spin-restricted. Each method has its own state of each charge, which is the lowest that it found, except that one with a spread carrier has to be 0.7 eV lower to count, and one with a carrier trapped elsewhere 0.5 eV. Charges that weren't tried can be lower, as the film itself can trap further carriers. A bond is any contact within 0.45 Å of the covalent radii's sum that no third atom bridges at over 80°. Formation energies have the Fermi level at the method's own valence edge, and exchange atoms with bcc Fe. They leave out what the glass itself gained, where undoing the defect shows a gain. If the Fe held all the change, its formal valence would be the charge. An atom's spin or share is that in its Voronoi cell.", "charges_tried": ["+2", "+1", "0"], "charges_left_out_as_too_large_for_the_cell": ["+4", "+3"], "site": "3 of 6", "place_angstrom": [3.15, 2.85, 0.25], "the_host_cells_atoms_by_number_of_bonds_in_r2scan": {"N": {"2": 1, "3": 42, "4": 1}, "O": {"2": 22}, "Si": {"4": 44}}, "structure_before_relaxing_made_from_the_r2scan_host": {"lattice_angstrom": [[10.882, 0.043, 0.028], [0.043, 10.531, -0.112], [0.028, -0.112, 10.928]], "positions_angstrom": {"N1": [3.54, 1.75, 7.59], "N2": [4.37, 1.35, 4.31], "N3": [6.91, 5.54, 5.62], "N4": [8.77, 7.48, 9.7], "N5": [7.25, 0.51, 3.97], "N6": [9.35, 7.92, 1.51], "N7": [2.83, 6.59, 3.69], "N8": [6.58, 8.0, 3.61], "N9": [4.87, 3.47, 5.88], "N10": [1.33, 0.74, 10.61], "N11": [2.66, 8.43, 6.0], "N12": [3.5, 10.51, 1.54], "N13": [9.22, 5.3, 0.28], "N14": [0.47, 10.29, 5.78], "N15": [8.69, 10.05, 10.65], "N16": [6.85, 6.48, 1.31], "N17": [10.92, 7.11, 3.71], "N18": [3.89, 5.09, 1.37], "N19": [2.04, 6.16, 10.32], "N20": [1.95, 9.88, 8.11], "N21": [6.34, 1.31, 6.62], "N22": [5.47, 5.63, 9.98], "N23": [1.88, 7.98, 1.6], "N24": [10.77, 5.55, 8.6], "N25": [2.93, 4.0, 3.85], "N26": [4.69, 7.68, 1.34], "N27": [8.09, 1.67, 8.77], "N28": [4.8, 7.43, 5.56], "N29": [6.72, 2.89, 4.08], "N30": [7.58, 9.65, 8.17], "N31": [2.05, 2.85, 5.73], "N32": [10.25, -0.04, 8.55], "N33": [5.35, 5.42, 3.75], "N34": [8.02, 5.11, 8.52], "N35": [9.54, 5.86, 6.01], "N36": [0.86, 2.49, 1.92], "N37": [0.3, 8.65, 10.29], "N38": [3.69, 9.12, 3.49], "N39": [1.55, 3.73, 10.6], "N40": [7.3, 3.44, 10.73], "N41": [10.88, 4.27, 4.09], "N42": [4.73, 9.72, 7.41], "N43": [5.84, 3.13, 8.7], "N44": [8.96, 3.05, 2.29], "O45": [6.29, 0.71, 10.39], "O46": [0.34, 7.77, 7.07], "O47": [1.95, 0.72, 3.89], "O48": [6.03, 8.27, 9.91], "O49": [2.86, 8.91, 10.51], "O50": [10.34, 1.63, 4.09], "O51": [3.95, 7.26, 8.25], "O52": [1.28, 5.48, 6.0], "O53": [9.19, 1.22, 6.46], "O54": [0.64, 2.01, 7.7], "O55": [7.22, 1.41, 1.57], "O56": [8.78, 5.78, 3.1], "O57": [8.95, 8.87, 4.18], "O58": [8.04, 3.49, 6.53], "O59": [10.03, 2.57, 10.71], "O60": [1.28, 5.42, 1.89], "O61": [6.84, 9.31, 5.75], "O62": [6.55, 7.17, 7.9], "O63": [6.74, 9.43, 1.44], "O64": [3.84, 0.51, 9.84], "O65": [0.08, 9.72, 2.98], "O66": [2.2, 4.15, 8.12], "Si67": [9.97, 5.73, 4.25], "Si68": [1.35, 4.88, 9.32], "Si69": [1.69, 7.78, 10.83], "Si70": [1.44, 6.79, 2.74], "Si71": [4.1, 8.18, 6.9], "Si72": [7.39, 8.16, 8.93], "Si73": [6.05, 1.45, 4.75], "Si74": [6.26, 7.97, 1.94], "Si75": [8.14, 5.13, 6.73], "Si76": [8.88, 3.58, 0.58], "Si77": [2.27, 5.05, 0.65], "Si78": [10.57, 2.9, 3.01], "Si79": [2.83, 0.15, 0.1], "Si80": [5.19, 6.1, 0.76], "Si81": [2.08, 2.7, 7.38], "Si82": [3.43, 8.73, 1.81], "Si83": [6.05, 4.27, 4.82], "Si84": [6.04, 6.73, 4.68], "Si85": [7.97, 2.02, 7.12], "Si86": [0.76, 10.09, 9.39], "Si87": [3.78, 5.25, 3.12], "Si88": [1.28, 9.05, 6.69], "Si89": [0.08, 6.16, 6.92], "Si90": [3.43, 7.88, 4.6], "Si91": [3.47, 0.17, 8.29], "Si92": [5.33, 7.04, 9.05], "Si93": [7.73, 2.02, 2.98], "Si94": [10.62, 0.82, 7.11], "Si95": [6.78, 2.12, 9.77], "Si96": [1.5, 4.24, 4.89], "Si97": [6.36, 10.09, 7.05], "Si98": [6.67, 4.49, 9.46], "Si99": [7.17, 0.12, 0.64], "Si100": [3.39, 0.25, 3.37], "Si101": [0.43, 0.3, 4.22], "Si102": [3.54, 2.79, 4.89], "Si103": [10.03, 8.44, 3.06], "Si104": [8.55, 6.32, 1.54], "Si105": [0.7, 2.42, 0.31], "Si106": [5.05, 2.54, 7.3], "Si107": [9.27, 5.8, 9.52], "Si108": [8.68, 0.1, 9.11], "Si109": [9.56, 8.53, 10.86], "Si110": [7.42, 9.37, 4.25], "Fe111": [3.15, 2.85, 0.25]}}, "gap_in_hse06_ev": 4.23, "gap_in_r2scan_ev": 3.28, "levels": [{"charges": "+2/+1", "above_valence_edge_in_hse06_ev": 1.78, "below_conduction_edge_in_hse06_ev": 2.45, "above_valence_edge_in_r2scan_ev": 1.0}, {"charges": "+1/0", "above_valence_edge_in_hse06_ev": 1.69, "below_conduction_edge_in_hse06_ev": 2.54, "above_valence_edge_in_r2scan_ev": 1.05}, {"charges": "+2/0", "above_valence_edge_in_hse06_ev": 1.74, "below_conduction_edge_in_hse06_ev": 2.5, "above_valence_edge_in_r2scan_ev": 1.02}], "vertical_levels": [{"from_charge": "+2", "to_charge": "+1", "above_valence_edge_in_hse06_ev": 2.82, "below_conduction_edge_in_hse06_ev": 1.42}, {"from_charge": "+1", "to_charge": "+2", "above_valence_edge_in_hse06_ev": 0.43, "below_conduction_edge_in_hse06_ev": 3.8}, {"from_charge": "+1", "to_charge": "0", "above_valence_edge_in_hse06_ev": 3.87, "below_conduction_edge_in_hse06_ev": 0.37}, {"from_charge": "0", "to_charge": "+1", "above_valence_edge_in_hse06_ev": 0.2, "below_conduction_edge_in_hse06_ev": 4.03}], "u_by_charge_in_hse06_ev": {"+1": -0.09}, "states_in_hse06": [{"charge": "+2", "unpaired_electrons": 4, "carriers": "on or beside the defect", "lowest_of_the_charges_tried_at_fermi_levels": "below 1.74 eV", "formation_energy_in_r2scan_ev": 0.05, "correction_included_in_hse06_ev": 1.5, "bonds_of_the_added_Fe": "N at 1.94, N at 1.98, N at 2.08, Si at 2.88 Å", "atoms_with_most_spin": [{"atom": "Fe111", "spin": 3.65}, {"atom": "N36", "spin": 0.11, "from_the_added_atom_angstrom": 1.9, "bonds": "Si at 1.67, Si at 1.67, Fe at 1.94 Å"}], "unpaired_electrons_tried_in_either_method": [0, 2, 4], "starts": {"HSE06": 1, "r²SCAN": 19}, "largest_force_ev_per_angstrom": 0.034, "relaxed_positions_of_atoms_that_moved_over_0.15_angstrom": {"N11": [2.68, 8.56, 5.9], "N12": [3.5, 11.47, 1.59], "N23": [1.73, 7.8, 1.64], "N26": [4.67, 7.51, 1.34], "N28": [4.79, 7.54, 5.45], "N38": [3.64, 9.2, 3.21], "O49": [2.92, 9.07, 11.12], "Si70": [1.37, 6.66, 2.81], "Si79": [2.86, 0.4, 0.23], "Si82": [3.31, 8.42, 1.73], "Si90": [3.44, 8.01, 4.49], "Fe111": [2.71, 2.71, 2.17]}}, {"charge": "+1", "unpaired_electrons": 3, "carriers": "on or beside the defect", "formation_energy_in_r2scan_ev": 1.05, "correction_included_in_hse06_ev": 0.51, "bonds_of_the_added_Fe": "N at 1.90, N at 2.02, Si at 2.67 Å", "atoms_with_most_spin": [{"atom": "Fe111", "spin": 2.95}], "other_minima": [{"uncorrected_energy_over_this_in_hse06_ev": 0.37, "unpaired_electrons": 3}, {"uncorrected_energy_over_this_in_hse06_ev": 0.82, "unpaired_electrons": 5}], "unpaired_electrons_tried_in_either_method": [1, 3, 5], "starts": {"HSE06": 3, "r²SCAN": 19}, "largest_force_ev_per_angstrom": 0.032, "relaxed_positions_of_atoms_that_moved_over_0.15_angstrom": {"Fe111": [2.59, 2.89, 2.23]}}, {"charge": "0", "unpaired_electrons": 4, "carriers": "on or beside the defect", "lowest_of_the_charges_tried_at_fermi_levels": "above 1.74 eV", "formation_energy_in_r2scan_ev": 2.09, "bonds_of_the_added_Fe": "N at 1.96, N at 2.11, Si at 2.44, Si at 2.62 Å", "atoms_with_most_spin": [{"atom": "Fe111", "spin": 3.67}, {"atom": "N36", "spin": 0.11, "from_the_added_atom_angstrom": 2.0, "bonds": "Si at 1.66, Si at 1.68, Fe at 1.96 Å"}], "other_minima": [{"uncorrected_energy_over_this_in_hse06_ev": 0.46, "unpaired_electrons": 2}], "unpaired_electrons_tried_in_either_method": [0, 2, 4], "starts": {"HSE06": 2, "r²SCAN": 20}, "largest_force_ev_per_angstrom": 0.042, "relaxed_positions_of_atoms_that_moved_over_0.15_angstrom": {"N38": [3.64, 9.04, 3.37], "N39": [1.41, 3.79, 10.57], "O49": [3.07, 8.64, 10.66], "Si79": [2.98, 1.06, 0.34], "Si82": [3.38, 8.77, 1.49], "Fe111": [2.72, 2.91, 1.92]}}]}